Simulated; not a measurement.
{"formula": "Nb3Te0.25Sb0.75", "space_group": "Pm-3n", "property": "random alloy", "of": {"alloy": "Nb3Te1-xSbx", "x": 0.75}, "method": {"name": "r²SCAN on a special quasirandom cell of 64 atoms, at 0 K and without the entropy of mixing", "program": "The DFT code, and icet 4.0 for the arrangement", "known_error": "We have no test on such alloys, and in our tests on eight alloys of two metals, the mixing energy missed the measured or fitted one by 17 meV per atom on average, and by 48 in Cu–Au."}, "notes": ["Neither end member was found to have moments, and the cell was calculated without spin.", "The cell holds only 4 Te atoms, so it is a rough stand-in for a random alloy.", "The distances are means over each shared site's 12 nearest atoms.", "The formation energy is relative to bcc Nb, rhombohedral Sb and trigonal Te."], "structure": {"cell": {"a": 5.276}, "sites": [["Nb", "6c", 0.25, 0, 0.5], [{"Te": 0.25, "Sb": 0.75}, "2a", 0, 0, 0]], "relaxed_in": "r²SCAN", "starting_structure": "one between the relaxed Nb3Te and Nb3Sb, both begun in the structure of Nb3Te, which is a measured one from the Crystallography Open Database"}, "values": {"mixing_energy_meV_per_atom": -9.9, "interaction_parameter_eV_per_shared_site": -0.21, "formation_energy_eV_per_atom": -0.341, "density_g_per_cm3": 9.09, "volume_Å3_per_atom": 18.36, "volume_above_vegards_law_percent": -0.1, "mean_nearest_neighbour_distances_Å": {"Nb–Te": 2.95, "Nb–Sb": 2.95}}, "ground_state": {"method": "r²SCAN", "program": "dft", "energy_above_hull_meV_per_atom": 0}, "notes_on_the_results": {"notes": ["Among measured and predicted phases the hull is of Nb3Sb (Pm-3n) and Nb6SbTe (Pm-3), and lies 7 meV per atom below the end members in this structure, from which the mixing energy is taken. The alloy lies below that hull.", "The mixing energy takes the end members on the cell's own k-points, and would be −9.9 meV per atom with them on their usual meshes. In our tests on small cells of metals, the k-points left errors of up to 4 meV per atom in the mixing energy.", "The structure is the supercell's average, in Nb3Te's symmetry, and the atoms lie up to 0.01 Å from its sites. A learned potential took the relaxation's first steps, and DFT finished it."]}, "run_times": {"this_property": ["The learned potential PET-MAD, first guess at the structure, which DFT may not use, 2 runs (8 atoms): 11 to 14 s each on 4 vCPUs (Intel Xeon).", "r²SCAN single point, 5 runs (8 atoms): from 5 s (686 k-points) to 8 s (256 k-points, spin-polarised, light settings) on 4 vCPUs (AMD EPYC), summing to 32 s.", "r²SCAN relaxation (8 atoms, 256 k-points, 4 steps): 5 s on 4 vCPUs (AMD EPYC).", "r²SCAN single point with band energies (8 atoms, 500 k-points, bands at 78 k-points): 9 s on 4 vCPUs (AMD EPYC).", "r²SCAN single point with density of states (8 atoms, 128 k-points, 1,024-point k-mesh for the density of states): 9 s on 4 vCPUs (AMD EPYC).", "r²SCAN+SOC single point with density of states (8 atoms, 128 k-points, 1,024-point k-mesh for the density of states): 8 s on 16 vCPUs (AMD EPYC).", "r²SCAN single point, 7 runs (8 atoms): from 6 s (256 k-points, spin-polarised, light settings) to 50 s (768 k-points) on 4 vCPUs, summing to 2.3 min.", "r²SCAN single point (64 atoms, 96 k-points): 7.2 min on 16 vCPUs (Intel Xeon).", "r²SCAN relaxation (8 atoms, 256 k-points, 4 steps): 8 s on 4 vCPUs (Intel Xeon).", "r²SCAN relaxation (64 atoms, 45 k-points, 4 steps): 5.0 min on 16 vCPUs (Intel Xeon).", "r²SCAN single point with band energies, 2 runs (8 atoms, 500 k-points, bands at 68 k-points): 13 to 20 s each on 4 vCPUs (Intel Xeon).", "The learned potential PET-MAD, relaxations of the shaken end members, with the choice of their supercell (64 atoms): 40 s on 4 vCPUs (AMD EPYC).", "icet and the learned potential PET-MAD, search for a special quasirandom structure, and its relaxation to start DFT from (64 atoms): 34 s on 4 vCPUs (AMD EPYC).", "Together these used 3.7 vCPU-hours.", "Of these, the runs added for a random alloy's supercell (methods run: a learned potential, r²SCAN) used 3.6 vCPU-hours.", "A calculation may also rest on runs that weren't added for it.", "Its runs, timed or not, include those on its pure end members."]}}